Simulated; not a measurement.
{"formula": "Sr2CaAg3", "space_group": "P-3m1", "property": "Bader charges", "method": {"name": "r²SCAN, with Bader's analysis of the density", "program": "our DFT code", "known_error": "In our tests on over 100 crystals, our DFT code's and VASP's mean charges of an element differed by 0.01 e in the median, and by about 0.3 e at most, in perchlorates, where our DFT code's match a calculation with all the electrons."}, "notes": ["A Bader charge is not an oxidation state: in a salt it's usually smaller, and in an alloy it also counts how the atoms share the space.", "Our own script averages the atoms' charges, and gives any maximum of the density on a bond between two like atoms of a non-metal or metalloid to those atoms.", "Electrons between the atoms, as in an electride, count as an atom's unless the density has a maximum there."], "values": {"mean_charges_e": {"Sr": 1.29, "Ca": 1.33, "Ag": -1.3}, "mean_basin_volumes_Å3": {"Sr": 20.9, "Ca": 16.3, "Ag": 37.0}}, "structure": {"cell": {"a": 5.418, "c": 13.293}, "sites": [["Sr", "1a", 0, 0, 0], ["Sr", "1b", 0, 0, 0.5], ["Sr", "2d", "1/3", "2/3", 0.1714], ["Ca", "2d", "1/3", "2/3", 0.6642], ["Ag", "2c", 0, 0, 0.2555], ["Ag", "2d", "1/3", "2/3", 0.418], ["Ag", "2d", "1/3", "2/3", 0.9096]], "relaxed_in": "r²SCAN", "starting_structure": "a calculated one from the Alexandria database"}, "ground_state": {"method": "r²SCAN", "program": "our DFT code", "energy_above_hull_meV_per_atom": 63, "magnetic_order": "none"}, "run_times": {"this_property": ["Our DFT code, r²SCAN single point with Bader charges (12 atoms, 243 k-points): 50 s on 4 vCPUs (Intel Xeon)."]}}